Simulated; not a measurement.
{"formula": "CaCu6O8", "space_group": "Fm-3m", "property": "phonon-limited electrical resistivity", "method": {"name": "An attempt at harmonic phonons and their coupling to each spin's electrons by linear response in PBEsol, without spin–orbit coupling", "program": "dft", "known_error": "It leaves out magnons and disorder of the spins, and in our tests it gave 0.24 to 0.79 times the measured resistivities of seven magnets that are ordered at 300 K, and Fe's current a polarisation of 21%, against 77% measured in a film (arXiv:2412.20531)."}, "notes": ["It's in PBEsol since we don't run r²SCAN's linear response on magnets.", "The remaining notes are on the crystal's structure and ground state.", "Without a U, r²SCAN can turn an insulating oxide or halide with moments into a metal.", "r²SCAN can give a metal moments that are too large, or that the real one lacks, and can choose the wrong order."], "caution": "The crystal's structure or ground state is in some doubt; see the notes after the results.", "structure": {"cell": {"a": 9.156}, "sites": [["Ca", "4a", 0, 0, 0], ["Cu", "24d", 0, 0.25, 0.25], ["O", "32f", 0.1458, 0.1458, 0.1458]], "relaxed_in": "r²SCAN", "starting_structure": "a calculated one from the Materials Project"}, "values": {"resistivity_300K_microohm_cm": null}, "ground_state": {"method": "r²SCAN", "program": "dft", "energy_above_hull_meV_per_atom": 78, "magnetic_order": "ferrimagnetic", "kind_of_order_is_decided_in_this_method": false}, "notes_on_the_results": {"notes": ["No value is given. PBEsol loses its moments, so the response would be of another state than the ground state's. Either state may be the real one.", "The remaining notes are on the crystal's structure and ground state.", "The magnetic order is undecided, since the lowest states are too close to rank with confidence.", "In its magnetic order, a distortion strains the crystal by up to 0.5% and shifts atoms by up to 0.03 Å, which is averaged out in the structure that is given."]}, "run_times": {"this_property": ["PBEsol single point (15 atoms, 48 k-points, spin-polarised): 31 s on 4 vCPUs (Intel Xeon).", "PBEsol single point (15 atoms, 8×8×8 k-mesh, spin-polarised): 28 s on 16 vCPUs (Intel Xeon).", "PBEsol relaxation, 2 runs (15 atoms): 5 s (8×8×8 k-mesh, 2 steps) and 17 s (192 k-points, 6 steps) on 16 vCPUs.", "Together these used 15 vCPU-minutes."]}}